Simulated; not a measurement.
{"formula": "Ni3Ir2", "space_group": "R-3m", "property": "Bader charges", "method": {"name": "r²SCAN, with Bader's analysis of the density", "program": "our DFT code", "known_error": "In our tests on over 100 crystals, our DFT code's and VASP's mean charges of an element differed by 0.01 e in the median, and by about 0.3 e at most, in perchlorates, where our DFT code's match a calculation with all the electrons."}, "notes": ["Sites are numbered by element in the order of the structure's list, and are given only where an element's atoms differ by 0.05 e or more.", "A Bader charge is not an oxidation state: in a salt it's usually smaller, and in an alloy it also counts how the atoms share the space.", "Our own script averages the atoms' charges, and gives any maximum of the density on a bond between two like atoms of a non-metal or metalloid to those atoms.", "Electrons between the atoms, as in an electride, count as an atom's unless the density has a maximum there.", "The values leave out spin–orbit coupling.", "The remaining notes are on the crystal's structure and ground state.", "r²SCAN can give a metal moments that are too large, or that the real one lacks, and can choose the wrong order."], "values": {"mean_charges_e": {"Ni": 0.2, "Ir": -0.29}, "charges_of_unlike_sites_e": {"Ni1": 0.3, "Ni2": 0.15}, "mean_basin_volumes_Å3": {"Ni": 10.7, "Ir": 15.1}}, "structure": {"cell": {"a": 2.631, "c": 31.076}, "sites": [["Ni", "3a", 0, 0, 0], ["Ni", "6c", 0, 0, 0.1979], ["Ir", "6c", 0, 0, 0.4011]], "relaxed_in": "r²SCAN", "starting_structure": "a calculated one from the Alexandria database"}, "ground_state": {"method": "r²SCAN", "program": "our DFT code", "energy_above_hull_meV_per_atom": 58, "magnetic_order": "ferromagnetic"}, "run_times": {"this_property": ["Our DFT code, r²SCAN single point with Bader charges (5 atoms, 1,600 k-points, spin-polarised): 66 s on 4 vCPUs (AMD EPYC)."]}}